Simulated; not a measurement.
{"formula": "SrPt5P2", "space_group": "Immm", "property": "Bader charges", "method": {"name": "r²SCAN, with Bader's analysis of the density", "program": "our DFT code", "known_error": "In our tests on over 100 crystals, our DFT code's and VASP's mean charges of an element differed by 0.01 e in the median, and by about 0.3 e at most, in perchlorates, where our DFT code's match a calculation with all the electrons."}, "notes": ["Sites are numbered by element in the order of the structure's list, and are given only where an element's atoms differ by 0.05 e or more.", "A Bader charge is not an oxidation state: in a salt it's usually smaller, and in an alloy it also counts how the atoms share the space.", "Our own script averages the atoms' charges, and gives any maximum of the density on a bond between two like atoms of a non-metal or metalloid to those atoms.", "Electrons between the atoms, as in an electride, count as an atom's unless the density has a maximum there.", "The values leave out spin–orbit coupling."], "values": {"mean_charges_e": {"Sr": 1.45, "Pt": -0.35, "P": 0.14}, "charges_of_unlike_sites_e": {"Pt1": -0.29, "Pt2": -0.36}, "mean_basin_volumes_Å3": {"Sr": 16.5, "Pt": 18.8, "P": 13.0}}, "structure": {"cell": {"a": 4.166, "b": 6.915, "c": 9.468}, "sites": [["Sr", "2a", 0, 0, 0], ["Pt", "2d", 0.5, 0, 0.5], ["Pt", "8l", 0, 0.2031, 0.3481], ["P", "4j", 0.5, 0, 0.2541]], "relaxed_in": "r²SCAN", "starting_structure": "a calculated one from the Alexandria database"}, "ground_state": {"method": "r²SCAN", "program": "our DFT code", "energy_above_hull_meV_per_atom": 101, "magnetic_order": "none"}, "run_times": {"this_property": ["Our DFT code, r²SCAN single point with Bader charges (8 atoms, 720 k-points): 33 s on 4 vCPUs (Intel Xeon)."]}}